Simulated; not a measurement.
{"formula": "Cs2MgSnS4", "space_group": "I-4", "property": "relaxed structure and formation energy", "method": {"name": "r²SCAN+rVV10", "program": "dft"}, "notes": ["A learned potential took the relaxation's first steps, and DFT finished it. No distortion of lower symmetry was looked for, except any that an order of spins or orbitals brings, so the crystal may be unstable against one.", "The values with spin–orbit coupling rest on a further run, with no atom moved. All the others leave it out.", "The hull is built from a list of measured and predicted phases of these elements, in the same method. Most of those were relaxed by a learned potential and then loosely by DFT, which in a few left the potential's cell as it was.", "A label such as Cs1 counts that element's sites, in the structure's order.", "The formation energy is relative to bcc Cs, hcp Mg, grey Sn and orthorhombic S₈.", "Our list of phases has no other structure of this formula, so none was compared.", "The gap in r²SCAN+rVV10 is typically 20 to 30% too narrow, by our tests."], "structure": {"cell": {"a": 7.541, "c": 8.73}, "sites": [["Cs", "2a", 0, 0, 0], ["Cs", "2c", 0, 0.5, 0.25], ["Mg", "2b", 0, 0, 0.5], ["Sn", "2d", 0, 0.5, 0.75], ["S", "8g", 0.1397, 0.2614, 0.613]], "relaxed_in": "r²SCAN+rVV10", "before_relaxation": {"source": "a calculated one from the Alexandria database", "space_group": "I-4", "cell": {"a": 7.583, "c": 9.135}, "sites": [["Cs", "2a", 0, 0, 0], ["Cs", "2c", 0, 0.5, 0.25], ["Mg", "2b", 0, 0, 0.5], ["Sn", "2d", 0, 0.5, 0.75], ["S", "8g", 0.1375, 0.2615, 0.6137]]}}, "values": {"formation_energy_eV_per_atom": -1.259, "energy_above_hull_meV_per_atom": 36, "cohesive_energy_eV_per_atom": 3.65, "band_gap_eV": 3.05, "gap_is_direct": false, "least_direct_gap_eV": 3.06, "density_g_per_cm3": 3.59, "volume_Å3_per_atom": 31.03, "magnetic_order": "none", "formation_energy_with_spin_orbit_eV_per_atom": -1.258, "band_gap_with_spin_orbit_eV": 3.04, "least_direct_gap_with_spin_orbit_eV": 3.06, "dimensions_of_bonding": 3, "is_polar": false, "nearest_neighbours_Å": {"Sn–S": 2.4, "Mg–S": 2.44, "Cs–S": 3.4}, "neighbours": {"Cs1": "8 S (4 at 3.40 and 4 at 4.05 Å)", "Cs2": "8 S (4 at 3.56 and 4 at 3.79 Å)", "Mg": "4 S at 2.44 Å [MgS₄, with angles of 99 and 132°]", "Sn": "4 S at 2.40 Å [SnS₄ tetrahedron, angles 104 to 120°]", "S": "1 Sn at 2.40 Å, 1 Mg at 2.44 Å and 4 Cs at 3.40 to 4.05 Å"}, "lowest_mixture_of_other_formulas": [{"formula": "Cs2SnS3", "space_group": "C2/m", "share_of_atoms": 0.75, "formation_energy_eV_per_atom": -1.16, "structure_is_by_analogy": true}, {"formula": "MgS", "space_group": "Fm-3m", "share_of_atoms": 0.25, "formation_energy_eV_per_atom": -1.699, "structure_is_from": "the Materials Project"}], "energy_above_that_mixture_meV_per_atom": 36}, "notes_on_the_results": {"notes": ["Through its 4 S, Mg shares corners with 4 Sn. Through its 4 S, Sn shares corners with 4 Mg. That count leaves out Cs.", "No moments survive from a start with parallel spins.", "The band gap is indirect, from a point near k = (0.17, 0.11, 0.06) to Γ. At their nearest, the two edges' k-points lie 0.17 Å⁻¹ apart. The least direct gap lies at Γ. Here k is in the reciprocal axes of the conventional cell."], "on_the_method": {"known_error": "On compounds with a large volume per atom in our tests, it missed measured formation enthalpies by 0.06 eV per atom and volumes by 1.7% on average. Its competing phases and elements may have used any of our builds. Put on one zero, their energies agreed within 0.13 meV per atom in nine of ten, but about one magnetic run in fifty ended in another state."}}, "run_times": {"relaxation_and_ground_state": ["The learned potential PET-MAD, first guess at the structure, which DFT may not use (8 atoms): 10 s on 4 vCPUs (AMD EPYC).", "r²SCAN+rVV10 single point, 3 runs (8 atoms): from 4 s (3×3×3 k-mesh) to 10 s (192 k-points) on 4 vCPUs, summing to 21 s.", "r²SCAN+rVV10 relaxation (8 atoms, 45 k-points, 5 steps): 7 s on 4 vCPUs (AMD EPYC).", "r²SCAN+rVV10 single point with band energies, 2 runs (8 atoms, 45 k-points): 4 s (bands at 13 k-points) and 7 s (bands at 41 k-points) on 4 vCPUs (AMD EPYC).", "r²SCAN+rVV10+SOC single point with band energies (8 atoms, 3×3×3 k-mesh, bands at 11 k-points): 9 s on 16 vCPUs (Intel Xeon).", "Together these used 5.7 vCPU-minutes."]}}